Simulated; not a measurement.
{"material": "A free film of rhombohedral (R3) HfO2 with (111) faces, 5 layers of cations thick, at its crystal's own lattice, with 4 × (H2O taken up) on each face of the cell", "series": ["A free film of HfO2 with faces that come from the fluorite cube's {111}, 5 layers of cations thick, at its crystal's own lattice, with 4 × (H2O taken up) on each face of the cell. What changes is the phase and its face.", "A free film of rhombohedral (R3) HfO2 with (111) faces, 5 layers of cations thick, at its crystal's own lattice, with both faces ended alike. What changes is the ending.", "A free film of rhombohedral (R3) HfO2 with (111) faces, 5 layers of cations thick, at its crystal's own lattice, with n × (H2O taken up) on each face of the cell. What changes is the number n."], "method": "Plane-wave PAW DFT in VASP 6.6.1, with static nuclei and a 600 eV cutoff, on a neutral periodic film of Hf20O48H16 with 14 Å of vacuum and a dipole correction. It was cut from the crystal's r²SCAN+rVV10 structure (indexed on a cell of 5.103, 5.103 and 5.103 Å at 88.7°, 88.7° and 88.7°), with a face of 7.132 × 7.132 Å at 60.0°. Energies are on a 1×2 k-mesh that is shifted off Γ. Levels are on a 2×2 one with Γ, which can miss a band's edge, and so are HSE06's energies, as differences from r²SCAN+rVV10's. One-shot HSE06 is HSE06's energy and levels on r²SCAN+rVV10's orbitals, without self-consistency. There is no vibrational energy, substrate or electrode. The learned potential PET-MAD, with an electrostatic term of ours, relaxed 1520 arrangements of a face on 1 cut of the crystal, with the inside held, and then 88 whole films. With its steps, r²SCAN+rVV10 relaxed 6 structures, and this is the lowest. The others ended +0.03, +0.10, +0.11, +0.14 and +0.77 eV from it. One that only DFT keeps may have little or no barrier against leaving its phase. No larger cell was searched, and no other phase unless the film fell into it. Every atom was free, with no symmetry. The other functionals' values are single points on that structure and on its crystal's. By our own marks, a film keeps its phase if at most a twentieth of its middle layers' bonds break, as few are new, and as vectors they lie within 0.25 Å of the crystal's on average. A bond that moves by over 1.2 Å counts as broken.", "known_errors": ["r²SCAN+rVV10's adsorption energies of water, with no vibrations, against 10 heats measured on oxides' powders: 39% off on average (our mark is 25%), and 10 are too large in size; the changes between them are 59% off (mark 50%), and 26 of 33 go the right way. This missed our marks.", "r²SCAN+rVV10's adsorption energies of water and ammonia, with no vibrations, against 6 from thermal desorption off single faces of TiO2 and MgO: 24% off on average (our mark is 25%), and 5 are too large in size; the changes between them are 40% off (mark 50%), and 6 of 6 go the right way. This met our marks.", "r²SCAN+rVV10's surface energies with water, against 7 measured on powders: 62% off on average (our mark is 25%), and 0 are too large in size; the changes between them are 92% off (mark 50%), and 13 of 17 go the right way. This missed our marks.", "The crystals' ionisation energies in HSE06, one-shot or self-consistent, against 9 from photoemission on oxides and GaN: 7% off on average (our mark is 10%), and 3 are too large in size; the changes between them are 71% off (mark 50%), and 24 of 27 go the right way. This missed our marks.", "A search with twice the effort, from another seed, found a lower form, by over 0.02 J/m², in 3 of 34 films with an ending or moved ions that keep their phase. The largest gain was 0.09 J/m², or 8% of their mean surface energy.", "The records give the forms so found, but a film with no such start may have missed as much.", "With hydrogen on the faces, the levels depend on which of several nearly tied arrangements is lowest. In 33 of our first 94 watered films with several forms, those within 0.1 eV of each other differed by over 0.5 eV in the vacuum's step, and by up to 1.9 eV, or 30% of an ionisation energy.", "In PBEsol, Quantum ESPRESSO's energies for each area differ from VASP's by 1.1% on average, in 82 of our bare films.", "On average over the 348 of our bare HfO2 films that had both, one-shot HSE06 differs from self-consistent HSE06 by 0.3% in the energy for each area, +0.05 eV (+0.6%) in the ionisation energy and +0.13 eV (+2.5%) in the gap.", "Another code, our DFT code, with its own PAW files, puts the polar, antipolar and tetragonal crystals' r²SCAN+rVV10 energies over the monoclinic's within 2.1 meV per cation of VASP's, and within 3.5%."], "doubts": ["Some of these results are doubtful; see the notes after them."], "thickness_at_the_crystal's_density_nm": 1.51, "r²SCAN+rVV10_phase": "Of the 53 bonds that its middle has as cut, it has broken 5, and it has made 2 new. As vectors they lie 0.45 Å from the crystal's. The coordination there is 6.1. So it has left its phase, as it was cut. Of the compound's crystals that we calculated, each turned and strained to fit, the nearest to its middle is monoclinic (P2₁/c), with the atoms a root-mean-square 0.28 Å off, and the next is tetragonal (P4₂/nmc), at 0.28 Å. That is no close fit.", "energies": {"about": "The film's energy over that of its crystal and the gases, for the area of its two faces, so it's their mean. The cell takes up 8 H2O, as free molecules at 0 K.", "excess_energy_J_per_m2": {"r²SCAN+rVV10": -0.568, "r²SCAN": -0.652, "PBEsol": -0.667, "LDA": -0.943, "one-shot HSE06": -0.586}, "the_compound's_usual_phase": "monoclinic (P2₁/c)", "the_film's_energy_over_that_phase's_crystal_and_the_gases_meV_per_cation": {"r²SCAN+rVV10": 32.9, "r²SCAN": 24.3, "PBEsol": 9.2, "LDA": -76.4, "one-shot HSE06": 49.9}, "its_own_crystal's_part_of_that_meV_per_cation": {"r²SCAN+rVV10": 189.1, "r²SCAN": 203.7, "PBEsol": 192.5, "LDA": 182.9, "one-shot HSE06": 211.0}, "coverage": "9.08 × (H2O taken up) per nm²", "energy_of_the_change_from_the_bare_film_eV": {"for": "each (H2O taken up)", "r²SCAN+rVV10": -1.255, "r²SCAN": -1.145, "PBEsol": -1.115, "LDA": -1.445, "one-shot HSE06": -1.003, "methods_agree_on_the_sign": "yes"}}, "r²SCAN+rVV10_stress": {"about": "The film's stress beyond its crystal's, as the mean of its two faces. It's positive where a face would shrink, and x is along the cell's first axis.", "excess_stress_N_per_m": {"xx": -2.12, "yy": -1.24, "xy": 5.23}}, "r²SCAN+rVV10_polarisation": {"the_crystal's_bound_charge_by_formal_charges": "1.14 e on each face of the cell (41 μC/cm²), positive on the top"}, "levels_eV": {"the_top's_vacuum_over_the_bottom's": {"r²SCAN+rVV10": 0.73, "r²SCAN": 0.73, "PBEsol": 0.76, "LDA": 0.79}, "about_the_edges": "Against the vacuum beside each face. The film's own edges are its last filled and first empty levels, wherever in the film they lie.", "the_film's_own_edges": {"r²SCAN+rVV10": {"top": {"ionisation_energy": 6.89, "electron_affinity": 1.75}, "bottom": {"ionisation_energy": 6.16, "electron_affinity": 1.01}, "gap": 5.14}, "one-shot HSE06": {"top": {"ionisation_energy": 7.66, "electron_affinity": 1.24}, "bottom": {"ionisation_energy": 6.93, "electron_affinity": 0.51}, "gap": 6.42}}}, "r²SCAN+rVV10_structure": {"about": "Coordinations are Hoppe's effective ones, with their weighted bond lengths. An anion's charge is Bader's, with its hydrogens'. A face's anions are those down to 1.2 Å under its outer layer of cations.", "space_group_within_0.05_A": "P1", "its_cut_leaves_two_like_faces": false, "the_crystal": {"coordination": 6.8, "bond_A": 2.134, "bader_charge_e": 2.67, "anions": ["4 O on 3 cations at 2.08 Å, -1.32 e", "4 O on 4 cations at 2.19 Å, -1.35 e"]}, "layers_of_cations_from_the_top": {"coordination": [6.1, 6.1, 6.1, 6.1, 6.2], "bond_A": [2.096, 2.103, 2.102, 2.098, 2.102], "bader_charge_e": [2.66, 2.66, 2.66, 2.66, 2.67]}, "spacings_between_them_A": [3.108, 3.12, 3.107, 3.096], "their_changes_from_the_crystal's_percent": [3.1, 3.5, 3.1, 2.7], "each_face's_anions_and_any_foreign_ones_inside": {"top": ["4 O on 3 cations at 2.08 Å, -1.30 e", "2 O on 4 cations at 2.23 Å, -1.35 e", "2 OH on 1 cation at 2.06 Å, -0.68 e", "2 OH on 2 cations at 2.17 Å, -0.69 e", "1 OH2 on 0 cations, -0.01 e", "1 OH2 on 1 cation at 2.32 Å, +0.01 e"], "bottom": ["5 O on 3 cations at 2.08 Å, -1.32 e", "1 O on 4 cations at 2.21 Å, -1.36 e", "2 OH on 1 cation at 2.05 Å, -0.67 e", "2 OH on 2 cations at 2.14 Å, -0.68 e", "1 OH2 on 0 cations, -0.00 e", "1 OH2 on 1 cation at 2.35 Å, +0.01 e"]}, "cell_A": [[7.132, 0.0, 0.0], [3.566, 6.176, 0.0], [0.0, 0.0, 34.0]], "fractional_positions": {"O": "0.1027 0.0750 0.7940; 0.2857 0.3426 0.7739; 0.6991 0.0326 0.7702; 0.7649 0.4387 0.7570; 0.3333 0.6726 0.7404; 0.9390 0.6545 0.7309; 0.4108 0.0539 0.7206; 0.9539 0.0411 0.7089; 0.5618 0.2889 0.6946; 0.6174 0.6938 0.6808; 0.0921 0.2979 0.6792; 0.1916 0.6589 0.6706; 0.7212 0.9477 0.6445; 0.2895 0.9294 0.6354; 0.7839 0.3447 0.6332; 0.3241 0.3307 0.6161; 0.9370 0.5795 0.6042; 0.9808 0.9872 0.5886; 0.4667 0.5801 0.5886; 0.5547 0.9577 0.5772; 0.0883 0.2396 0.5529; 0.6600 0.2242 0.5439; 0.1503 0.6405 0.5422; 0.6916 0.6228 0.5250; 0.3038 0.8703 0.5118; 0.3492 0.2824 0.4973; 0.8306 0.8762 0.4965; 0.9280 0.2495 0.4854; 0.4628 0.5260 0.4613; 0.0361 0.5259 0.4536; 0.5101 0.9399 0.4508; 0.0584 0.9144 0.4327; 0.6695 0.1576 0.4197; 0.7221 0.5764 0.4089; 0.1845 0.1841 0.4041; 0.3064 0.5430 0.3929; 0.8479 0.8002 0.3697; 0.4234 0.8323 0.3647; 0.8562 0.2510 0.3582; 0.4359 0.2137 0.3397; 0.0392 0.4440 0.3280; 0.0951 0.8858 0.3224; 0.5254 0.5322 0.3097; 0.7088 0.8057 0.2999; 0.2785 0.0730 0.2793; 0.7346 0.1743 0.2745; 0.1757 0.5527 0.2676; 0.1285 0.9026 0.2319", "H": "0.2395 0.4667 0.7907; 0.1862 0.1483 0.7896; 0.8068 0.0623 0.7811; 0.1821 0.9375 0.7804; 0.5519 0.1523 0.7773; 0.8600 0.3208 0.7745; 0.4711 0.6028 0.7547; 0.8759 0.6033 0.7511; 0.6007 0.4168 0.2892; 0.5724 0.8765 0.2853; 0.2956 0.1898 0.2689; 0.0239 0.5933 0.2687; 0.8438 0.1044 0.2543; 0.1769 0.6725 0.2526; 0.1932 0.9698 0.2499; 0.1849 0.8986 0.2060", "Hf": "0.2577 0.4124 0.7141; 0.7195 0.9452 0.7040; 0.7912 0.3737 0.6982; 0.2676 0.8980 0.6952; 0.6243 0.7200 0.6186; 0.0963 0.2369 0.6120; 0.1631 0.6753 0.6116; 0.6379 0.1919 0.6037; 0.9915 0.0102 0.5272; 0.4610 0.5286 0.5207; 0.5269 0.9691 0.5181; 0.0061 0.4870 0.5127; 0.3553 0.3061 0.4351; 0.8254 0.8201 0.4294; 0.8877 0.2583 0.4270; 0.3737 0.7771 0.4218; 0.7289 0.5928 0.3467; 0.1923 0.1119 0.3385; 0.2428 0.5619 0.3349; 0.7551 0.0520 0.3289"}}, "notes_on_the_results": {"doubts": ["This film has left the phase that it was cut from, so its values are those of what it became, and its energy for each area isn't that phase's surface energy. ", "Some of its molecules are on no cation, and can turn at little cost, so its levels and the vacuum's step are those of just one of many nearly tied arrangements.", "The bare film leaves this phase, so the energy of the change from it includes that, and is only rough. "]}, "run_times": ["a crystal's r²SCAN+rVV10 relaxation in VASP, with steps from PET-MAD, 6 runs (12 atoms): 264 to 519 s each on 8 vCPUs (AMD EPYC).", "a search of the faces with the learned potential PET-MAD, 5 runs (60 to 84 atoms): 527 to 1,967 s each on 16 vCPUs (AMD EPYC, Intel Xeon).", "a film's r²SCAN+rVV10 relaxation in VASP, with steps from PET-MAD, 16 runs (60 to 84 atoms): 763 to 4,072 s each on 16 vCPUs (AMD EPYC, Intel Xeon).", "relaxations with the learned potential PET-MAD (84 atoms): 73 s on 8 vCPUs (Intel Xeon).", "a film's single points in VASP, in r²SCAN+rVV10, r²SCAN, PBEsol and the LDA, with Bader's charges by critic2, 2 runs (60 to 84 atoms): 1,233 to 1,659 s each on 16 vCPUs (AMD EPYC).", "a film's one-shot HSE06 single point in VASP, after one in r²SCAN+rVV10 (84 atoms): 1,295 s on 32 vCPUs (AMD EPYC).", "a crystal's single points in VASP, in r²SCAN+rVV10, r²SCAN, PBEsol and the LDA, with Bader's charges by critic2, 2 runs (12 atoms): 163 to 290 s each on 8 vCPUs (AMD EPYC).", "a crystal's one-shot HSE06 single point in VASP, after one in r²SCAN+rVV10, 3 runs (12 atoms): 122 to 170 s each on 8 vCPUs (AMD EPYC).", "a crystal's r²SCAN+rVV10 relaxation in VASP, with steps from PET-MAD, 3 runs (12 to 24 atoms): 415 to 482 s each on 16 vCPUs (AMD EPYC).", "a crystal's single points in VASP, in r²SCAN+rVV10, r²SCAN, PBEsol and the LDA, with Bader's charges by critic2 (12 atoms): 176 s on 16 vCPUs (AMD EPYC).", "a film's one-shot HSE06 single point in VASP, after one in r²SCAN+rVV10 (60 atoms): 1,154 s on 16 vCPUs (AMD EPYC).", "a molecule's r²SCAN+rVV10 relaxation in VASP, and its single points in the other functionals (3 atoms): 457 s on 16 vCPUs (AMD EPYC)."]}